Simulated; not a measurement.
{"film": "amorphous In–Ga–Zn oxide (In:Ga:Zn = 3:1:1)", "defect": "one added H", "method": "Plane-wave PAW DFT in VASP 6.6.1, with the potentials In_d, Ga_d_GW, Zn, O and H, at 450 eV, in a periodic amorphous cell of about 72 metal atoms, made self-consistent at the one k-point (¼, ¼, ¼). Each run begins with a rough one in PBEsol, which in a charged cell gives a BRMIX warning, as it starts from neutral atoms. Every run is a single point at a structure that r²SCAN relaxed in our DFT code, in a cell that a learned potential had quenched. A defect's structure is a minimum from a search about one site. It needn't be the lowest there, nor its charge the stable one. The cell has one defect for about 100 O, and a uniform background cancels any charge. Its O are matched to the perfect film's by the least movement, which also names any vacant site, and a distance from the defect is from the nearest of that site and its H. r²SCAN and LAK are meta-GGAs, and HSE06 is a screened hybrid. A quadrupole coupling, as NMR sees it, is C_Q = eQV_zz/h, where V_zz is the largest principal value in size of the electric field gradient at the nucleus, with the atoms at rest and no spin. η is that tensor's asymmetry, from 0 to 1, and near 1 the sign of C_Q means little. Q is 2.85783 for ²H, −25.58 for ¹⁷O, 772 for ¹¹⁵In, 107 for ⁷¹Ga and 122 for ⁶⁷Zn, in mb (Pyykkö, Mol. Phys. 116, 1328, 2018), the last good to 8%. The cores are frozen, so their polarisation is left out. The atoms described are any H, any hydroxyl's O, the nearest metal to any H on metal and, where electrons are trapped, the nearby metal or pair of metals whose spheres gain most s electrons in r²SCAN. Beside an H, those must also match the metals that hold the electrons in our DFT code. If that leaves no O or no metal, the most changed one is added, which is that within 4 Å whose 1s level the defect moves most, up or down. In, Ga and Zn count as bonded to O within 2.65, 2.35 and 2.5 Å, and to H within 2.45, 2.2 and 2.25, and H to O within 1.3.", "film's_making": "The film is modelled by 8 cubic, periodic and stoichiometric cells of 168 atoms, with no surface and no hydrogen of their own. A learned potential cooled each from a melt, at 10 K/ps from 1,900 to 700 K, at no pressure. r²SCAN relaxed the cells to zero pressure, though a cube keeps a shear stress of about 1 GPa, and aged them: it put a vacancy (neutral, and +2) or a proton at each O, or a hydride beside each metal atom, relaxed, undid that and relaxed again, and kept any form that was over 0.04 eV lower with no O–O or metal–metal bond. A wider search can still find lower ones. A sputtered or ALD film isn't made so, and its structure may differ.", "known_errors": "Against PySCF's r²SCAN with all electrons in 11 small molecules, the gradients at In, Ga and Zn were on average 10 to 12% too small with the usual potentials, and 2 to 4% with semicore ones, which free the next s and p shells. With either they were about 4% too small at O, and 3% too large at H. In four cells of amorphous InGaZnO₄, semicore potentials raised In's by 10%, Ga's by 9% and Zn's by 4%. No value here is corrected for that. In five defects' cells with the usual potentials, a cutoff of 600 eV or four k-points moved an element's in r²SCAN by under 1% on average. No larger cell was tried, and no second code has repeated a film.", "lab_check": "Against seven measured couplings of Zn, Ga and O in crystalline oxides and hydroxides, r²SCAN's median miss was 20%, which misses our bar of 15%, LAK's 20% and HSE06's 18%. r²SCAN's were 20 to 26% too small at three Ga, 43% at the one Zn, and up to 17% too large at three O. With semicore potentials, which we tried afterwards, its median miss was 18%. We found none at In or H, or in a film.", "series": "Quadrupole couplings: added H atoms in amorphous In–Ga–Zn oxide (In:Ga:Zn = 3:1:1)", "cell": {"name": "cell 5, site 107", "atoms_with_no_defect": "In42 Ga14 Zn14 O98", "side_Å": 13.07, "film's_density_g/cm³": 6.27}, "charge": "−1", "hydrogen_is": "a hydroxyl", "atoms_within_4_Å_of_the_defect_or_described_below,_by_their_numbers_in_this_cell,_xyz_in_Å": "H 168: 0.00 0.00 0.00; O 111: 0.11 0.97 0.32; O 74: -0.20 -1.38 -0.33; Zn 59: 1.30 0.39 1.84; In 4: -2.08 1.31 -0.22; Zn 58: 1.90 1.47 -0.72; O 128: 2.58 -0.10 0.33; In 19: 1.73 -1.69 -1.18; In 24: -0.47 -2.62 1.37; O 107: 1.08 -1.51 2.41; Ga 47: -1.45 -2.29 -1.41; O 125: 2.08 0.21 -2.23; O 143: -2.72 -0.72 -1.27; O 150: -1.80 1.76 -2.33; O 79: 0.42 -2.73 -2.49; O 77: 1.89 -3.22 0.29; O 131: -3.48 0.47 1.48; O 87: -2.12 -3.18 0.18; O 93: -0.43 0.66 3.85; In 39: -1.27 3.53 1.38", "about_this_form": ["Its H is bonded as at charge +1, and metals nearby trap the two further electrons. Except in Ga-rich films with no In, such forms nearly always lie over their site's form at +1 in HSE06, even with the Fermi level at the conduction edge."], "nuclei": [{"nucleus": "²H of atom 168", "is": "a hydroxyl's H", "neighbours_(and_how_many_O_each_metal_has)": "nearest O at 1.031 and 1.44 Å; its O has Zn at 2.01 Å (4 O), Zn at 2.13 Å (4 O), In at 2.28 Å (5 O)", "C_Q_MHz": {"r²SCAN": 0.134, "LAK": 0.127, "HSE06": 0.133}, "η": {"r²SCAN": 0.12, "LAK": 0.13, "HSE06": 0.12}}, {"nucleus": "¹⁷O of atom 111", "is": "a hydroxyl's O", "neighbours_(and_how_many_O_each_metal_has)": "Zn at 2.01 Å (4 O), Zn at 2.13 Å (4 O), In at 2.28 Å (5 O); H at 1.031 Å", "from_the_defect_Å": 1.03, "in_the_perfect_film": "Zn at 2.01 Å (4 O), In at 2.06 Å (5 O), In at 2.08 Å (5 O)", "moved_from_there_Å": 0.99, "in_the_perfect_film_in_r²SCAN": {"C_Q_MHz": 6.16, "η": 0.24}, "C_Q_MHz": {"r²SCAN": -2.8, "LAK": -2.98, "HSE06": -2.89}, "η": {"r²SCAN": 0.72, "LAK": 0.6, "HSE06": 0.74}}, {"nucleus": "¹¹⁵In of atom 39", "is": "a metal with a share of the trapped electrons", "neighbours": "O at 2.14, 2.15, 2.23 and 2.41 Å; nearest metal In at 2.85 Å", "from_the_defect_Å": 4.0, "in_the_perfect_film": "O at 2.06, 2.08, 2.13, 2.15 and 2.24 Å; nearest metal Zn at 2.99 Å", "moved_from_there_Å": 0.39, "s_electrons_gained_in_r²SCAN": 0.14, "in_the_perfect_film_in_r²SCAN": {"C_Q_MHz": -173, "η": 0.08}, "C_Q_MHz": {"r²SCAN": -304, "LAK": -319, "HSE06": -325}, "η": {"r²SCAN": 0.49, "LAK": 0.47, "HSE06": 0.46}}, {"nucleus": "¹¹⁵In of atom 4", "is": "a metal with a share of the trapped electrons", "neighbours": "O at 2.17, 2.28, 2.36, 2.36 and 2.37 Å; nearest metal In at 2.85 Å", "from_the_defect_Å": 2.47, "in_the_perfect_film": "O at 2.08, 2.13, 2.16, 2.19 and 2.27 Å; nearest metal Ga at 3.22 Å", "moved_from_there_Å": 0.81, "s_electrons_gained_in_r²SCAN": 0.08, "in_the_perfect_film_in_r²SCAN": {"C_Q_MHz": -191, "η": 0.68}, "C_Q_MHz": {"r²SCAN": -186, "LAK": -194, "HSE06": -202}, "η": {"r²SCAN": 0.61, "LAK": 0.57, "HSE06": 0.61}}], "other_atoms_within_4_Å": {"columns": "the atom (and its neighbours), its distance from the defect in Å, C_Q in MHz in the perfect film in r²SCAN, the same here in r²SCAN, LAK and HSE06, and η here in r²SCAN", "rows": ["O 74 (In2Ga, was In3Ga) 1.44 -1.17 2.70 2.59 2.77 0.39", "Zn 59 (4 O) 2.28 9.2 11.8 12.1 12.3 0.95", "Zn 58 (4 O) 2.51 -32.1 -29.7 -30.0 -31.3 0.64", "O 128 (In2Zn2) 2.61 2.84 2.81 2.73 2.90 0.59", "In 19 (6 O) 2.69 -121 -155 -153 -163 0.53", "In 24 (5 O, was 6 O) 2.99 157 187 186 197 0.42", "O 107 (In3Zn) 3.04 0.84 1.32 1.23 1.41 0.50", "Ga 47 (5 O) 3.05 21.0 -28.8 -29.1 -29.9 0.31", "O 125 (In2GaZn) 3.06 -2.25 2.67 2.46 2.81 0.62", "O 143 (In3Ga) 3.08 -1.37 -1.60 -1.60 -1.63 0.26", "O 150 (In3) 3.43 4.99 3.94 3.60 4.14 0.30", "O 79 (InGa2) 3.72 5.38 5.12 4.66 5.42 0.64", "O 77 (In3, was In4) 3.74 3.30 4.38 4.06 4.62 0.69", "O 131 (In3Zn) 3.81 -2.72 1.69 1.60 1.77 0.82", "O 87 (In2Ga) 3.82 5.98 5.52 5.13 5.79 0.42", "O 93 (In2Ga) 3.93 -3.56 -3.85 -3.64 -4.02 0.77"]}, "run_times": ["r²SCAN ground state, with core levels and field gradients, in VASP, 2 runs (168 to 169 atoms): 899 to 1,169 s each on 16 vCPUs (AMD EPYC).", "LAK ground state, with core levels and field gradients, in VASP (169 atoms): 1,028 s on 16 vCPUs (AMD EPYC).", "HSE06 ground state, with core levels and field gradients, in VASP (169 atoms): 3,884 s on 16 vCPUs (AMD EPYC)."]}